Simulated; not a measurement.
{"formula": "Ag2Nb(S2)(P2S6)", "space_group": "Pnma", "property": "the band gap in LAK, TASK, mTASK or HLE17, semilocal stand-ins for a hybrid", "method": {"name": "a meta-GGA made for gaps, starting from the crystal as relaxed in r²SCAN", "program": "VASP 6.6.1", "settings": {"functional": "LAK"}, "run_in": "LAK", "in_general": "Each meta-GGA is self-consistent on the ground state's structure and magnetic order, without spin–orbit coupling. Against measured gaps, our mean signed errors for s–p semiconductors and for insulators over 4.5 eV were: TASK +0.1 and −0.5 eV, mTASK +0.4 and +0.5, LAK −0.2 and −2.4, HLE17 −0.3 and −1.7, and r²SCAN −0.6 and −2.5. All were low for oxides with empty d shells, and TASK averaged −0.7 in oxides and fluorides. VASP gives the levels, and our own scripts find the band edges. Any check in GPAW calls Libxc through a wrapper of our own for LAK and HLE17, and makes some of its PAW files afresh."}, "values": {"band_gap_in_LAK_in_eV": 2.05, "excess_of_the_least_direct_gap_over_the_band_gap_in_LAK_in_eV": 0.01}, "structure": {"cell": {"a": 12.395, "b": 26.633, "c": 6.813}, "sites": [["Ag", "8d", 0.0819, 0.0552, -0.0039], ["Ag", "8d", 0.1559, 0.0395, 0.5436], ["Nb", "8d", 0.1385, 0.696, 0.9753], ["P", "8d", 0.1128, 0.6064, 0.3172], ["P", "8d", 0.1646, 0.6073, 0.6352], ["S", "4c", 0.0268, 0.25, 0.049], ["S", "4c", 0.1963, 0.25, 0.5051], ["S", "4c", 0.2911, 0.25, 0.7453], ["S", "4c", 0.4335, 0.25, 0.2084], ["S", "8d", 0.0136, 0.6644, 0.2591], ["S", "8d", 0.0284, 0.6215, 0.7892], ["S", "8d", 0.0373, 0.538, 0.2902], ["S", "8d", 0.2469, 0.541, 0.6813], ["S", "8d", 0.2373, 0.166, 0.1872], ["S", "8d", 0.2475, 0.6206, 0.1576]], "relaxed_in": "r²SCAN", "starting_structure": "a measured one from the Crystallography Open Database"}, "notes_on_the_results": {"notes": ["Band gap in LAK, by VASP, on the structure that r²SCAN gave: 2.05 eV, indirect, from Γ to a point near k = (0, 0, 0.17). At their nearest, the two edges' k-points lie 0.15 Å⁻¹ apart. The least direct gap is 2.07 eV, at Γ. Here k is in the reciprocal axes of the conventional cell.", "Band gap in r²SCAN itself, by our DFT code in the ground state: 1.91 eV, indirect, from Γ to a point near k = (0, 0, 0.17)."]}, "run_times": {"this_calculation": ["VASP, LAK ground state and band-edge search (104 atoms, 6 k-points): 7.0 h on 60 vCPUs (AMD EPYC)."]}}